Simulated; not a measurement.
{"formula": "PuAl2", "space_group": "Fd-3m", "property": "electric field gradients and quadrupole couplings", "method": {"name": "r²SCAN", "program": "dft", "known_error": "In our tests on 74 crystals, none a known magnet or with a U, 83 quadrupole couplings lay typically 10% from the measured ones, but small ones can be far off, and in four salts with nearly degenerate d orbitals Fe's Mössbauer splittings were mostly 1.6 to 3 times too large."}, "notes": ["The gradients are for atoms at rest. Vzz is the tensor's principal value of largest size. A coupling is the size of eQVzz/h, for the isotope's tabulated quadrupole moment Q (Stone, IAEA, INDC(NDS)-0833, 2021).", "Spin–orbit coupling is left out, which can move the gradients at and beside Pu. In our tests it moved some heavy elements' by next to nothing, and Bi's in Bi₂Se₃ by over half.", "The gradients are those of the magnetic state, whose order, uneven filling of the orbitals or slight distortion can give a site a gradient or an asymmetry that the structure's symmetry forbids. Where it makes a site's atoms differ, the largest is given. An NQR line leaves out the hyperfine field of that order, which would split it.", "The remaining notes are on the crystal's structure and ground state.", "A partly filled 5f shell has several states in r²SCAN, and a calculation can end in one that is up to 0.1 eV per atom above the lowest, with another gap and another ranking of the magnetic orders. In our tests, r²SCAN's volumes for metals with moments on plutonium ran from 6% too small to 10% too large.", "The ground state's moments on plutonium are the spins alone, without the orbital moments that spin–orbit coupling brings. The real moments on plutonium, and their order, may be quite different, and in many such metals they vanish.", "DFT can miss strong correlation in the 5f bands of plutonium, so the real states at the Fermi level may be quite different.", "r²SCAN can give a metal moments that are too large, or that the real one lacks, and can choose the wrong order."], "caution": "The crystal's structure or ground state is in some doubt; see the notes after the results.", "values": {"sites": {"Pu": {"Vzz_1e21_V_per_m2": 0.0}, "Al": {"Vzz_1e21_V_per_m2": 0.99, "asymmetry": 0.0, "Vzz_axis": "along ⟨111⟩", "isotope": "27Al", "quadrupole_coupling_size_MHz": 3.49, "highest_NQR_line_MHz": 1.05}}}, "structure": {"origin_choice": 2, "cell": {"a": 7.832}, "sites": [["Pu", "8a", 0.125, 0.125, 0.125], ["Al", "16d", 0.5, 0.5, 0.5]], "relaxed_in": "r²SCAN", "starting_structure": "a calculated one from the Materials Project"}, "ground_state": {"method": "r²SCAN", "program": "dft", "energy_above_hull_meV_per_atom": 0, "magnetic_order": "ferromagnetic"}, "notes_on_the_results": {"notes": ["Among the atoms of Al, Vzz lies along 4 different directions.", "By Löwdin's projections, Al's p orbital along the axis of Vzz holds 0.63 electrons, and the two across it 0.71 each on average. These counts move charge from anions to cations, so they compare only between sites with like neighbours, and to about 0.03 electron. In our tests an imbalance of under 0.2 electron followed the gradient poorly.", "The remaining notes are on the crystal's structure and ground state.", "Spin–orbit coupling takes the ground state's density of states at the Fermi level from 0.64 to 1.01 per eV per atom. So large a change may come from a sharp peak, and is then unreliable."]}, "run_times": {"this_property": ["r²SCAN single point with electric field gradients (6 atoms, 15×15×15 k-mesh, spin-polarised): 24 s on 16 vCPUs (AMD EPYC).", "r²SCAN single point with electric field gradients (6 atoms, 12×12×12 k-mesh, spin-polarised): 47 s on 4 vCPUs (AMD EPYC).", "r²SCAN single point (6 atoms, 9×9×9 k-mesh, spin-polarised): 17 s on 4 vCPUs (AMD EPYC).", "Together these used 11 vCPU-minutes."]}}